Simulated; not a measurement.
{"formula": "TaCr2", "space_group": "Fd-3m", "property": "Bader charges", "method": {"name": "r²SCAN, with Bader's analysis of the density", "program": "our DFT code", "known_error": "In our tests on over 100 crystals, our DFT code's and VASP's mean charges of an element differed by 0.01 e in the median, and by about 0.3 e at most, in perchlorates, where our DFT code's match a calculation with all the electrons."}, "notes": ["A Bader charge is not an oxidation state: in a salt it's usually smaller, and in an alloy it also counts how the atoms share the space.", "Our own script averages the atoms' charges, and gives any maximum of the density on a bond between two like atoms of a non-metal or metalloid to those atoms.", "Electrons between the atoms, as in an electride, count as an atom's unless the density has a maximum there.", "The values leave out spin–orbit coupling.", "The remaining notes are on the crystal's structure and ground state.", "r²SCAN puts the magnetic metals Cr, Fe and Co too low in energy beside many of their compounds, so one that has been made can seem unstable, most of all where that element is among its competing phases."], "values": {"mean_charges_e": {"Ta": 0.72, "Cr": -0.36}, "mean_basin_volumes_Å3": {"Ta": 15.3, "Cr": 12.8}}, "structure": {"origin_choice": 2, "cell": {"a": 6.893}, "sites": [["Ta", "8a", 0.125, 0.125, 0.125], ["Cr", "16d", 0.5, 0.5, 0.5]], "relaxed_in": "r²SCAN", "starting_structure": "a calculated one from the Materials Project"}, "ground_state": {"method": "r²SCAN", "program": "our DFT code", "energy_above_hull_meV_per_atom": 60, "magnetic_order": "none"}, "run_times": {"this_property": ["Our DFT code, r²SCAN single point with Bader charges (6 atoms, 10×10×10 k-mesh): 25 s on 4 vCPUs (Intel Xeon)."]}}